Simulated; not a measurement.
{"formula": "Mg3VIr4", "space_group": "P4/mmm", "property": "plasma frequency and Fermi velocity", "method": {"name": "r²SCAN", "program": "The DFT code and BoltzTraP2 26.3.1", "known_error": "In our tests on 28 metals, its plasma frequencies missed the measured ones by 13% in the median and were mostly too high, most of all in the magnets Fe and FeSn, at 1.7 and 2.6 times the measured."}, "notes": ["BoltzTraP2 interpolated the bands from 648 irreducible k-points. The sums over the Fermi surface are at 300 K, without spin–orbit coupling. The plasma frequency is Drude's, unscreened. All electrons are taken to have one mean free path λ, which isn't calculated. Correlations that make electrons heavier are left out.", "These are the figures of the magnetic order that is given, and can change much with that order.", "The remaining notes are on the crystal's structure and ground state.", "r²SCAN can give a metal moments that are too large, or that the real one lacks, and can choose the wrong order."], "caution": "The crystal's structure or ground state is in some doubt; see the notes after the results.", "values": {"plasma_frequency_eV": 4.89, "rms_fermi_velocity_1e5_m_per_s": 4.87, "resistivity_times_mean_free_path_1e-16_ohm_m2": 12.4, "lowest_plasma_frequency_eV": 2.19, "highest_plasma_frequency_eV": 5.79, "resistivity_times_mean_free_path_along_best_axis_1e-16_ohm_m2": 9.06, "resistivity_times_mean_free_path_along_worst_axis_1e-16_ohm_m2": 47.0}, "structure": {"cell": {"a": 3.045, "c": 12.469}, "sites": [["Mg", "1a", 0, 0, 0], ["Mg", "2g", 0, 0, 0.2467], ["V", "1b", 0, 0, 0.5], ["Ir", "2h", 0.5, 0.5, 0.1243], ["Ir", "2h", 0.5, 0.5, 0.3839]], "relaxed_in": "r²SCAN", "starting_structure": "a calculated one from the Alexandria database"}, "ground_state": {"method": "r²SCAN", "program": "dft", "energy_above_hull_meV_per_atom": 74, "magnetic_order": "antiferromagnetic", "kind_of_order_is_decided_in_this_method": false}, "notes_on_the_results": {"notes": ["The plasma frequency is 5.79 eV in the ab plane and 2.19 along c, with a root mean square of 4.89. On their own k-mesh, these sums have 0.56 states per eV and atom at the Fermi level.", "The resistivity times λ is 9.06 × 10⁻¹⁶ Ω m² in the ab plane and 47.0 along c, with a harmonic mean of 12.4.", "The remaining notes are on the crystal's structure and ground state.", "The crystal lies 74 meV per atom above another structure of this formula, one built by analogy with a form of UMg₃Ir₄, in space group P4/mmm too but with its atoms arranged differently.", "The magnetic order is undecided, since the lowest states are too close to rank with confidence."]}, "run_times": {"this_property": ["r²SCAN single point with band energies, 8 runs (16 atoms, 392 k-points, spin-polarised): from 32 s (bands at 108 k-points) to 86 s (bands at 320 k-points) on 16 vCPUs, summing to 8.1 min.", "BoltzTraP2, band interpolation and Boltzmann transport, 4 runs (16 atoms): from 17 s (34 bands, 55 irreducible k-points) to 26 s (36 bands, 648 irreducible k-points) on 4 vCPUs (Intel Xeon), summing to 90 s.", "Together these used 2.3 vCPU-hours."]}}